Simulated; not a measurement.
{"formula": "Y5AgAl2", "space_group": "I4/mcm", "property": "Bader charges", "method": {"name": "r²SCAN, with Bader's analysis of the density", "program": "our DFT code", "known_error": "In our tests on over 100 crystals, our DFT code's and VASP's mean charges of an element differed by 0.01 e in the median, and by about 0.3 e at most, in perchlorates, where our DFT code's match a calculation with all the electrons."}, "notes": ["Sites are numbered by element in the order of the structure's list, and are given only where an element's atoms differ by 0.05 e or more.", "A Bader charge is not an oxidation state: in a salt it's usually smaller, and in an alloy it also counts how the atoms share the space.", "Our own script averages the atoms' charges, and gives any maximum of the density on a bond between two like atoms of a non-metal or metalloid to those atoms.", "Electrons between the atoms, as in an electride, count as an atom's unless the density has a maximum there."], "values": {"mean_charges_e": {"Y": 1.3, "Ag": -2.44, "Al": -2.02}, "charges_of_unlike_sites_e": {"Y1": 1.34, "Y2": 1.29}, "mean_basin_volumes_Å3": {"Y": 21.1, "Ag": 42.8, "Al": 34.6}}, "structure": {"cell": {"a": 7.676, "c": 14.759}, "sites": [["Y", "4c", 0, 0, 0], ["Y", "16l", 0.1692, 0.6692, 0.1473], ["Ag", "4a", 0, 0, 0.25], ["Al", "8h", 0.3791, 0.8791, 0]], "relaxed_in": "r²SCAN", "starting_structure": "a calculated one from the Alexandria database"}, "ground_state": {"method": "r²SCAN", "program": "our DFT code", "energy_above_hull_meV_per_atom": 34, "magnetic_order": "none"}, "run_times": {"this_property": ["Our DFT code, r²SCAN single point with Bader charges (16 atoms, 200 k-points): 72 s on 4 vCPUs (Intel Xeon)."]}}